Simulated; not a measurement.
{"formula": "CaRh2B2", "space_group": "Fddd", "property": "optical response and colour of a metal", "method": {"name": "r²SCAN", "program": "dft", "known_error": "In our tests on 21 metals, its reflectance near 633 nm missed the measured one by 4 percentage points in the median, but by 19 to 28 in copper, TiN and AuAl₂, and in an earlier test by 38 in VN."}, "notes": ["The spectrum is that of independent particles, without local fields or spin–orbit coupling. The free electrons' damping isn't calculated, but taken as 0.1 eV. The transitions between bands are smeared by 0.1 eV, and their lifetimes, which would smooth peaks and dips, are left out.", "A reflectance is a flat surface's at normal incidence, and the colour is that of its mirror reflection in daylight. They and ε are means over polarisations. The film is free-standing and has that mean ε, and the sunlight is AM1.5G. The sphere is far smaller than the wavelength, and a value for a range is a mean over photon energy. The dip is the lowest clear local minimum from 390 to 750 nm, and its place is only rough.", "The lowest plasmon is taken as the first energy at which ε₁ rises through zero with an ε₂ under 2, or under 5 if that zero is sharp. The strongest peak of energy loss can lie far higher. Over 8 eV ε₁ often grazes zero, so the plasmon can be many eV wide, and another zero could have counted. Its energy hasn't been tested against measurement."], "structure": {"origin_choice": 2, "cell": {"a": 5.923, "b": 9.224, "c": 10.514}, "sites": [["Ca", "8a", 0.125, 0.125, 0.125], ["Rh", "16g", 0.125, 0.125, 0.4946], ["B", "16f", 0.125, 0.4488, 0.125]], "relaxed_in": "r²SCAN", "starting_structure": "a measured one from the Crystallography Open Database"}, "values": {"unscreened_plasma_energy_of_free_electrons_eV": 2.4, "least_unscreened_plasma_energy_over_polarisations_eV": 1.93, "polarisation_of_plasmon_and_onset": "along b", "lowest_plasmon_eV": 13.11, "interband_onset_eV": null, "reflectance_percent": {"450 nm": 48, "550 nm": 52, "633 nm": 47, "650 nm": 46}, "permittivity_at_633_nm": {"ε1": 10, "ε2": 18}, "dip_in_reflectance": {"wavelength_nm": 720, "reflectance_percent": 44}, "interband_ε2": {"0.5 eV": 29, "0.75 eV": 28, "1 eV": 25, "1.25 eV": 25, "1.5 eV": 16, "2 eV": 19, "3 eV": 13, "5 eV": 5.7}, "colour_CIELAB": {"L*": 76, "a*": -4, "b*": 3, "C*": 5}, "sunlight_absorbed_by_an_opaque_piece_percent": 50, "daylight_through_a_10_nm_film_percent": 23, "width_of_hyperbolic_range_eV": 0.0, "absorption_of_a_small_sphere_in_water_um2_per_um3": {"400 to 700 nm": 15, "700 to 1350 nm": 5.7}, "mean_interband_ε2_from_800_to_2500_nm": 25}, "ground_state": {"method": "r²SCAN", "program": "dft", "energy_above_hull_meV_per_atom": 0, "magnetic_order": "none"}, "notes_on_the_results": {"notes": ["The free electrons' plasma energy is 2.40 eV (2.6 along a, 2.7 along b and 1.9 along c). The plasmon is given for light polarised along b, where the crystal conducts best. That polarisation's ε₁ first rises through zero at 0.41 eV, but with an ε₂ of 37 that is too damped to count as a plasmon. The lowest zero that is sharp, or has little loss, is the plasmon at 13.11 eV.", "Up to 8 eV, the mean ε₂ of the transitions between bands has local peaks of 33 at 0.6 eV and 22 at 2.2 eV. For light polarised along b, the ε₂ of the transitions between bands is already over 1 at 0.3 eV, the lowest energy that is looked at, so no onset is given. A clear window, in which it stays under 1 just above the plasmon, is looked for only where the plasmon lies under 5 eV.", "At 633 nm, depending on the polarisation, it reflects 41% along a, 51% along b and 48% along c, a contrast of 10 points.", "The absorption of a small sphere of it in water has no strong, clear peak between 0.5 and 5 eV, but rises to 62 μm² per μm³ by 5 eV. The sphere's plasmon needs ε₁ near −3.5 and a small ε₂.", "From 2.67 eV to 5.00 eV, ε₁ is negative for one polarisation and positive for another, and that is the widest of several such stretches. But to count as hyperbolic it has to be larger in size than ε₂ in both, and no such range is 0.05 eV wide. Within that stretch it comes nearest at 4.14 eV, where ε is −0.01 + 6.9i along a, 1.9 + 9.7i along b and −1.9 + 9.3i along c."]}, "run_times": {"this_property": ["r²SCAN single point with independent-particle optics (10 atoms, 384 k-points, 75 empty bands): 35 min on 4 vCPUs (Intel Xeon)."]}}